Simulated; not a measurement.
{"formula": "GdCu3Fe4O12", "space_group": "Im-3", "property": "lattice thermal conductivity", "of": {"temperature_K": 600}, "method": {"name": "the phonons' Boltzmann equation with three-phonon, four-phonon and isotope scattering but none by spins, and wave-like tunnelling between branches, on forces from r²SCAN+U", "program": "The DFT code, phono3py 4.13 and FourPhonon 1.3, with our own scripts for the force constants and the isotopes' scattering", "known_error": "In our test of r²SCAN near 300 K on 7 crystals with such strongly damped phonons, it was typically a factor of 1.4 from the measured value, and mostly too low. None of those was a metal or a magnet, or held hydrogen. Our tests used an earlier version of our scripts."}, "notes": ["The conductivity is a mean over directions, for the perfect lattice as it is at 0 K, whether or not that survives to this temperature.", "The force constants were fitted to the forces in 26 randomly displaced supercells, with Born charges found by perturbation theory with PBEsol+U, on the crystal as relaxed in that, with a U of 3.5 eV on Fe.", "The strongest bonds set the cubic forces' share, which says little of a loosely held atom.", "The carriers' medians are weighted by the heat that each mode carries, and that of the free path needn't be the product of the other two. These medians follow whichever modes still carry the heat, so more scattering can raise them.", "Branches are counted from the lowest at each wavevector.", "The phonons' mesh has 343 wavevectors, and a listed mode's share of the heat is that of all its equivalent wavevectors together. The modes nearest Γ also stand for the longer waves that the mesh misses, so their shares, and those of the lowest frequencies, depend on the mesh.", "Tunnelling between branches is in the conductivity, and is left out of the shares of the heat and of the medians.", "The heat capacity and the diffusivity too are the vibrations' alone.", "Wavevectors q are in the reciprocal axes of the conventional cell.", "The remaining notes are on the crystal's structure and ground state.", "The measured crystal that matches it was made under high pressure, and may be only metastable at normal pressure.", "r²SCAN binds monovalent Cu in oxides too weakly against divalent Cu and the metal, by about 0.1 eV for each Cu atom in our test against measurement. So it makes Cu₂O unstable against CuO and Cu, though the real one is stable.", "In our tests on oxides, the gap in r²SCAN with a U missed measured ones by 0.5 eV on average, and was about as often too wide as too narrow.", "r²SCAN+U can choose the wrong magnetic order, or give one to a crystal that really has none."], "caution": "Some of these results are doubtful; see the notes after them.", "values": {"conductivity_W_per_m_K": 3.2, "isotopically_pure_conductivity_W_per_m_K": 3.2, "conductivity_in_100_nm_grains_W_per_m_K": 2.5, "frequency_below_which_heat_is_carried_in_100_nm_grains_cm-1": {"50%": 97, "90%": 371}, "percent_of_heat_by_the_lowest_three_branches_in_100_nm_grains": 50, "lattice_thermal_diffusivity_mm2_per_s": 0.83, "isochoric_heat_capacity_MJ_per_m3_K": 3.83, "heat_carriers": {"median_free_path_nm": 16, "median_speed_km_per_s": 3.6, "median_lifetime_ps": 4.6, "percent_of_heat_capacity_that_carries_half_the_heat": 0.25}, "frequency_below_which_heat_is_carried_cm-1": {"50%": 62, "90%": 277}, "percent_of_heat_by_frequency_cm-1": {"0 to 100": 63, "100 to 200": 20, "200 to 300": 8, "300 to 400": 2, "400 to 500": 1, "500 to 600": 4, "over 600": 1}, "percent_of_heat_by_branch": {"1": 13, "2": 37, "3": 13, "4": 3, "5": 3, "6": 7, "7 to 60": 25}, "modes_that_carry_the_most_heat": [{"branch": 2, "at": "q = (1/7, 1/7, 0)", "equivalent_wavevectors": 12, "frequency_cm-1": 36, "speed_km_per_s": 3.9, "lifetime_ps": 32, "percent_of_heat": 25.0}, {"branch": 3, "at": "q = (1/7, 1/7, 0)", "equivalent_wavevectors": 12, "frequency_cm-1": 65, "speed_km_per_s": 6.2, "lifetime_ps": 6.0, "percent_of_heat": 12.3}, {"branch": 1, "at": "q = (1/7, 1/7, 0)", "equivalent_wavevectors": 12, "frequency_cm-1": 35, "speed_km_per_s": 3.5, "lifetime_ps": 7.8, "percent_of_heat": 4.9}, {"branch": 1, "at": "q = (2/7, 0, 0)", "equivalent_wavevectors": 6, "frequency_cm-1": 51, "speed_km_per_s": 3.7, "lifetime_ps": 14, "percent_of_heat": 4.3}, {"branch": 2, "at": "q = (2/7, 0, 0)", "equivalent_wavevectors": 6, "frequency_cm-1": 51, "speed_km_per_s": 3.7, "lifetime_ps": 13, "percent_of_heat": 3.9}, {"branch": 2, "at": "q = (2/7, 1/7, 1/7)", "equivalent_wavevectors": 24, "frequency_cm-1": 60, "speed_km_per_s": 3.2, "lifetime_ps": 4.5, "percent_of_heat": 3.7}, {"branch": 6, "at": "q = (2/7, 1/7, 1/7)", "equivalent_wavevectors": 24, "frequency_cm-1": 123, "speed_km_per_s": 5.6, "lifetime_ps": 1.1, "percent_of_heat": 2.7}, {"branch": 2, "at": "q = (2/7, 2/7, 0)", "equivalent_wavevectors": 12, "frequency_cm-1": 69, "speed_km_per_s": 3.0, "lifetime_ps": 4.6, "percent_of_heat": 1.5}], "heat_capacity_weighted_anharmonic_linewidth_percent_of_frequency": 4.4, "cubic_forces_at_classical_thermal_displacements_percent_of_harmonic": 20, "four_phonon_percent_of_heat_carrying_phonons_scattering": 12, "tunnelling_percent_of_conductivity": 23}, "structure": {"cell": {"a": 7.379}, "sites": [["Gd", "2a", 0, 0, 0], ["Cu", "6b", 0, 0.5, 0.5], ["Fe", "8c", 0.25, 0.25, 0.25], ["O", "24g", 0, 0.1654, 0.3096]], "relaxed_in": "r²SCAN+U (U = 2.5 eV on Fe)", "starting_structure": "a measured one from the Crystallography Open Database"}, "ground_state": {"method": "r²SCAN+U", "program": "dft", "energy_above_hull_meV_per_atom": 13, "magnetic_order": "antiferromagnetic", "kind_of_order_is_decided_in_this_method": false}, "notes_on_the_results": {"notes": ["The isotopes' scattering is by Tamura's formula, with each atom's density of modes from our own sum over 16,666 wavevectors, in place of phono3py's widths.", "The forces are those of the antiferromagnetic state that was calculated, at 0 K. Its spins then have less symmetry than the crystal, so the fit averages the force constants over their domains, and misses the harmonic forces by 1.0%. Heat that the spins carry is left out, and so is their scattering of phonons. That scattering would lower the lattice's part, above all where the spins are disordered. In our test at 300 K, MnF₂, MnO and MnTe, and NiO and Fe₂O₃ with a U, came out at 0.7 to 1.4 times their measured conductivities, but Cr₂O₃ at 3.4 times.", "The conductivity may not be converged, since in the relaxation-time approximation it changes by 15% between a coarser mesh of phonons and this one.", "The conductivity would be 12% higher without four-phonon scattering, and unchanged in the relaxation-time approximation.", "Our own correction for the longest sound waves, which phono3py's mesh samples poorly, gives 16% of the conductivity.", "The grains' walls are taken to scatter every phonon. The conductivity in grains includes 0.72 W/(m K) of tunnelling, which was calculated again with the walls' scattering added to the modes' widths.", "Tunnelling isn't calculated again for the mean values without four-phonon scattering and with one isotope of each element, but is held at 0.72 W/(m K).", "By the fitted force constants, the lowest optical mode at Γ is 81 cm⁻¹, with 66% of its kinetic energy on Gd, 15% on Fe and 10% on Cu; and the lowest mode of the waves that double the cell, at N, is 70 cm⁻¹, moving the atoms mostly across the wavevector, with 85% of its kinetic energy on Gd and 11% on Fe. A mode can be low because its atoms are heavy, so these shares needn't show which atom is held most loosely.", "At 600 K its phonons are strongly damped. Heat then also shifts their frequencies, which is left out, and can change the value by a third or more.", "A separate calculation of its harmonic spectrum, by frozen waves, found no imaginary mode at its own wavevectors."]}, "run_times": {"this_property": ["Drawing of randomly displaced supercells: 3 s on 4 vCPUs (Intel Xeon).", "r²SCAN+U single point, 30 runs (spin-polarised): from 70 s (160 atoms, 4 k-points) to 8.4 min (200 atoms, 12 k-points) on 16 vCPUs (AMD EPYC), summing to 82 min.", "PBEsol+U single point (40 atoms, 3×3×3 k-mesh, spin-polarised): 17 s on 4 vCPUs (AMD EPYC).", "PBEsol+U single point, 2 runs (40 atoms, spin-polarised): 17 s (5×5×5 k-mesh) and 21 s (128 k-points) on 16 vCPUs (AMD EPYC).", "PBEsol+U relaxation (40 atoms, 54 k-points, spin-polarised, 5 steps): 22 s on 16 vCPUs (AMD EPYC).", "PBEsol+U single point with band energies, 2 runs (40 atoms, 5×5×5 k-mesh, spin-polarised): 21 s (bands at 12 k-points) and 32 s (bands at 32 k-points) on 16 vCPUs (AMD EPYC).", "PBEsol+U DFPT permittivity and Born charges with their ground state (40 atoms, 5×5×5 k-mesh, further k-points of its own for the field's response, spin-polarised): 2.0 min on 16 vCPUs (AMD EPYC).", "phono3py and FourPhonon, phonon Boltzmann transport with three-phonon scattering and randomly sampled four-phonon processes, after a fit of force constants to given forces (20 atoms, 343 three-phonon q-points): 2.4 min on 16 vCPUs (AMD EPYC).", "Together these used 24 vCPU-hours."]}}